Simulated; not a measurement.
{"film": "amorphous In–Zn oxide (In:Zn = 2:1)", "defect": "one added H", "method": "Plane-wave PAW DFT in VASP 6.6.1, with the potentials In_d, Ga_d_GW, Zn, O and H, at 450 eV, in a periodic amorphous cell of about 72 metal atoms, made self-consistent at the one k-point (¼, ¼, ¼). Each run begins with a rough one in PBEsol, which in a charged cell gives a BRMIX warning, as it starts from neutral atoms. Every run is a single point at a structure that r²SCAN relaxed in our DFT code, in a cell that a learned potential had quenched. A defect's structure is a minimum from a search about one site. It needn't be the lowest there, nor its charge the stable one. The cell has one defect for about 100 O, and a uniform background cancels any charge. Its O are matched to the perfect film's by the least movement, which also names any vacant site, and a distance from the defect is from the nearest of that site and its H. r²SCAN and LAK are meta-GGAs, and HSE06 is a screened hybrid. A quadrupole coupling, as NMR sees it, is C_Q = eQV_zz/h, where V_zz is the largest principal value in size of the electric field gradient at the nucleus, with the atoms at rest and no spin. η is that tensor's asymmetry, from 0 to 1, and near 1 the sign of C_Q means little. Q is 2.85783 for ²H, −25.58 for ¹⁷O, 772 for ¹¹⁵In, 107 for ⁷¹Ga and 122 for ⁶⁷Zn, in mb (Pyykkö, Mol. Phys. 116, 1328, 2018), the last good to 8%. The cores are frozen, so their polarisation is left out. The atoms described are any H, any hydroxyl's O, the nearest metal to any H on metal and, where electrons are trapped, the nearby metal or pair of metals whose spheres gain most s electrons in r²SCAN. Beside an H, those must also match the metals that hold the electrons in our DFT code. If that leaves no O or no metal, the most changed one is added, which is that within 4 Å whose 1s level the defect moves most, up or down. In, Ga and Zn count as bonded to O within 2.65, 2.35 and 2.5 Å, and to H within 2.45, 2.2 and 2.25, and H to O within 1.3.", "film's_making": "The film is modelled by 8 cubic, periodic and stoichiometric cells of 168 atoms, with no surface and no hydrogen of their own. A learned potential cooled each from a melt, at 30 K/ps from 1,900 to 700 K, at no pressure. Most compositions were cooled more slowly, but those like this one then tend to crystallise. r²SCAN relaxed the cells to zero pressure, though a cube keeps a shear stress of about 1 GPa, and aged them: it put a vacancy (neutral, and +2) or a proton at each O, or a hydride beside each metal atom, relaxed, undid that and relaxed again, and kept any form that was over 0.04 eV lower with no O–O or metal–metal bond. A wider search can still find lower ones. A sputtered or ALD film isn't made so, and its structure may differ.", "known_errors": "Against PySCF's r²SCAN with all electrons in 11 small molecules, the gradients at In, Ga and Zn were on average 10 to 12% too small with the usual potentials, and 2 to 4% with semicore ones, which free the next s and p shells. With either they were about 4% too small at O, and 3% too large at H. In four cells of amorphous InGaZnO₄, semicore potentials raised In's by 10%, Ga's by 9% and Zn's by 4%. No value here is corrected for that. In five defects' cells with the usual potentials, a cutoff of 600 eV or four k-points moved an element's in r²SCAN by under 1% on average. No larger cell was tried, and no second code has repeated a film.", "lab_check": "Against seven measured couplings of Zn, Ga and O in crystalline oxides and hydroxides, r²SCAN's median miss was 20%, which misses our bar of 15%, LAK's 20% and HSE06's 18%. r²SCAN's were 20 to 26% too small at three Ga, 43% at the one Zn, and up to 17% too large at three O. With semicore potentials, which we tried afterwards, its median miss was 18%. We found none at In or H, or in a film.", "series": "Quadrupole couplings: added H atoms in amorphous In–Zn oxide (In:Zn = 2:1)", "cell": {"name": "cell 8, site 113", "atoms_with_no_defect": "In48 Zn24 O96", "side_Å": 13.08, "film's_density_g/cm³": 6.48}, "charge": "+1", "hydrogen_is": "a hydroxyl", "atoms_within_4_Å_of_the_defect_or_described_below,_by_their_numbers_in_this_cell,_xyz_in_Å": "H 168: 0.00 0.00 0.00; O 113: -0.08 0.25 0.95; O 122: -0.13 -0.83 -1.76; In 26: 1.70 -0.45 2.06; In 15: -2.23 0.32 1.61; Zn 51: -1.09 2.51 -0.72; O 131: -2.57 1.26 -0.45; In 21: -1.35 -2.37 -0.99; O 72: -2.57 -1.53 0.50; In 40: 0.42 2.34 1.96; O 104: 2.42 1.55 1.29; O 132: 0.51 3.23 0.04; O 80: 2.59 -1.84 0.88; In 4: -1.50 0.26 -3.03; O 130: -0.69 2.15 -2.62; In 35: 1.57 -1.58 -2.72; O 93: -0.15 -3.56 0.30; O 87: -1.60 2.15 2.50; O 138: 0.78 0.92 3.50; O 114: -2.87 -1.22 -2.26; O 167: 0.75 -2.07 3.22; O 88: -1.94 -0.85 3.33", "nuclei": [{"nucleus": "²H of atom 168", "is": "a hydroxyl's H", "neighbours_(and_how_many_O_each_metal_has)": "nearest O at 0.983 and 1.95 Å; its O has In at 2.22 Å (6 O), In at 2.25 Å (6 O), In at 2.37 Å (6 O)", "C_Q_MHz": {"r²SCAN": 0.243, "LAK": 0.242, "HSE06": 0.244}, "η": {"r²SCAN": 0.03, "LAK": 0.03, "HSE06": 0.03}}, {"nucleus": "¹⁷O of atom 113", "is": "a hydroxyl's O", "neighbours_(and_how_many_O_each_metal_has)": "In at 2.22 Å (6 O), In at 2.25 Å (6 O), In at 2.37 Å (6 O); H at 0.983 Å", "from_the_defect_Å": 0.98, "in_the_perfect_film": "Zn at 2.04 Å (4 O), In at 2.14 Å (6 O), In at 2.17 Å (6 O), In at 2.21 Å (6 O)", "moved_from_there_Å": 0.32, "in_the_perfect_film_in_r²SCAN": {"C_Q_MHz": -2.44, "η": 0.74}, "C_Q_MHz": {"r²SCAN": -5.81, "LAK": -6.01, "HSE06": -5.83}, "η": {"r²SCAN": 0.56, "LAK": 0.49, "HSE06": 0.59}}, {"nucleus": "⁶⁷Zn of atom 51", "is": "the most changed metal within 4 Å", "neighbours": "O at 1.92, 1.95, 1.97 and 2.13 Å; nearest metal Zn at 2.69 Å", "from_the_defect_Å": 2.83, "in_the_perfect_film": "O at 1.97, 1.97, 1.99 and 2.04 Å; nearest metal In at 2.93 Å", "moved_from_there_Å": 0.86, "in_the_perfect_film_in_r²SCAN": {"C_Q_MHz": 30.9, "η": 0.03}, "C_Q_MHz": {"r²SCAN": 35.2, "LAK": 35.9, "HSE06": 35.3}, "η": {"r²SCAN": 0.48, "LAK": 0.47, "HSE06": 0.51}}], "other_atoms_within_4_Å": {"columns": "the atom (and its neighbours), its distance from the defect in Å, C_Q in MHz in the perfect film in r²SCAN, the same here in r²SCAN, LAK and HSE06, and η here in r²SCAN", "rows": ["O 122 (In3) 1.95 3.84 2.84 2.55 3.05 0.39", "In 26 (6 O) 2.71 -283 -256 -256 -273 0.44", "In 15 (6 O) 2.76 47 117 117 124 0.18", "O 131 (In2Zn2) 2.90 1.89 2.29 2.18 2.41 0.81", "In 21 (5 O) 2.91 214 195 192 207 0.77", "O 72 (In3Zn) 3.03 -2.54 -2.58 -2.42 -2.76 0.98", "In 40 (6 O) 3.08 -138 207 206 217 0.63", "O 104 (In4) 3.15 2.17 2.78 2.51 3.01 0.36", "O 132 (In3Zn) 3.27 -1.95 -0.79 -0.77 -0.81 0.18", "O 80 (In2Zn) 3.30 4.61 4.54 4.16 4.84 0.14", "In 4 (5 O) 3.40 280 278 274 293 0.57", "O 130 (In2Zn2) 3.45 1.58 -1.08 -1.06 -1.15 0.62", "In 35 (5 O) 3.51 -131 -121 -119 -128 0.82", "O 93 (In2Zn2) 3.58 -2.62 -2.75 -2.46 -3.00 0.65", "O 87 (In3) 3.66 3.11 4.06 3.73 4.31 0.45", "O 138 (In4) 3.71 1.85 1.76 -1.65 1.85 1.00", "O 114 (In3Zn) 3.85 -1.58 -1.21 1.11 -1.32 0.87", "O 167 (In3Zn) 3.90 -1.66 -1.50 -1.42 -1.56 0.91", "O 88 (In2Zn) 3.94 3.95 4.23 3.81 4.50 0.55"]}, "run_times": ["r²SCAN ground state, with core levels and field gradients, in VASP, 2 runs (168 to 169 atoms): 752 to 753 s each on 16 vCPUs (AMD EPYC).", "LAK ground state, with core levels and field gradients, in VASP (169 atoms): 893 s on 16 vCPUs (AMD EPYC).", "HSE06 ground state, with core levels and field gradients, in VASP (169 atoms): 2,637 s on 16 vCPUs (AMD EPYC)."]}